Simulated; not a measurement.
{"film": "amorphous In–Ga–Zn oxide (In:Ga:Zn = 2:3:1)", "defect": "a proton", "series": "Protons in whole cells of amorphous In–Ga–Zn oxides, from film to film", "method": "Plane-wave PAW DFT in our DFT code, at the one k-point (¼, ¼, ¼) and at the film's own fixed lattice. r²SCAN found the structures, with the middle of a smooth cutoff at 330 eV in the searches and then at 540 eV. HSE06, DD-PBE0 and HISS are single points at those structures, at 510 eV. DD-PBE0 has 1/ε∞ = 0.282 of exact exchange, by the film's calculated ε∞, and HISS is a double range-separated hybrid. An even number of electrons was relaxed without spin, and then tested for a lower magnetic state in r²SCAN, but not in the hybrids. \"HSE06, relaxed\" has each structure converged again in HSE06. The search alone was at the k-point (½, ½, ½). A site is named by the metals about its O in the perfect film. The proton was relaxed from three starts on every O, and from more on the lower ones, with no anneal of the film. The hydride was relaxed in holes throughout the cell, and again about the lowest. A minimum or a hop wasn't kept if its atoms that move over 0.5 Å are 20 or more, and form a chain across the cell, and so join their own images. A glass can relax for good when it's disturbed. So at low or limiting minima the defect was undone and the film relaxed, and any gain of over 0.05 eV was added back there, and at each minimum that is nearer to that film than to the first. That test can miss a gain, so a low site may still owe some of its depth to one. It can also find a gain that a form hadn't taken, which puts that form too high. H⁻ was also searched at a few single sites of the same cell, at (¼, ¼, ¼) and with its hops. The lowest of those forms count too where, after tests for a chain and for a gain, they lie clearly under the others in r²SCAN or in a hybrid's single point. At −1, H was also searched throughout the cell as a hydroxyl beside two electrons that metals trap, mostly by drawing two metals together as the O between them made way. That search was at (¼, ¼, ¼), and passed over any form whose undoing left the glass itself lower. Each such form has its own correction for images. It had no hops, so how fast it arises is unknown. Hops between those minima were then tried in rounds, the likeliest to carry the flow first, by nudged elastic bands or from guessed saddles, and each saddle was converged and relaxed down both sides. It gets the lesser of their gains, and lies no lower than either. A converged elastic band also joins its own ends, at its top, and a low one that failed to was run longer, with twice the images. A band can step over a narrow saddle or a gain, or pass through a minimum or a hop that spans the cell, and so may join its ends too low. The search paired only minima whose O lie within 3.5 Å in the perfect film, and tried at most two hops between two O. But the film can shift two O together, so a last stage also allowed pairs whose O lie further apart, and any hop that was guessed to be low. It tried those that were likely to lower the way across, in up to six rounds. The long-range barrier is the top of the lowest way that was found from a site to its own periodic image, over the cell's lowest site, without the zero-point energy. The diffusivity D is that of one defect in equilibrium on the whole periodic network, as the mean of three axes. The search aims at the lowest way in any direction, so D is often that of one channel, which repeats from cell to cell. Rates are from harmonic transition-state theory with quantum modes and no thermal expansion, times Skodje and Truhlar's tunnelling factor for a parabolic barrier. A prefactor is one saddle's rate divided by exp(−barrier/kT), so it includes the zero-point energy, which the barrier leaves out. Every method's rate has r²SCAN's prefactor, in which any other mode within 15 cm⁻¹ of zero counts as 15. The modes are the whole cell's, at the search's settings. A site's share of the time includes its vibrations' free energy, and a rate from the lowest site counts only for that site's share. Only the sites and saddles that matter most were converged at 540 eV, and have their own hybrids and modes. The rest keep the search's energies, moved as those moved on average, though a hybrid can reorder them by a few tenths of an eV. A linear fit of ours, of the hybrids' energies to interatomic distances, then picked any further minima of charge +1 that a hybrid might put under the lowest, and up to three of those were converged too. One was passed over if it lay in another relaxed film, or if its own or a neighbour's undoing showed a gain in r²SCAN, or by that fit one of over half its depth in a hybrid. No value is the fit's. It also picked saddles to converge, where their assumed heights made a hybrid's way across seem too low or too high. A step's free energy is never taken as lower than that of either end. Where unconverged minima more than halved D in that way, the weightiest were converged too. A missed hop would make D too low, and a missed deeper site too high. A real film also has rarer and deeper sites than one cell, and other defects that trap, so fewer defects should move more slowly there. A formation energy has the Fermi level at the same method's conduction edge, with the atoms at rest, counts O from ½O₂ and H from ½H₂, and has Kumagai and Oba's correction for a charge's images, as the mean over the cell's converged structures at that charge. The level is the Fermi level at which the lowest forms that were found at the two charges tie, wherever they lie in the cell. It's counted from that edge, so one in the gap is negative. D at the edge is for the Fermi level at the conduction edge, if the proton freely becomes the cell's lowest hydride or, where that was searched, its lowest hydroxyl beside two trapped electrons, which are assumed not to move. It counts H's own three modes in each. A hydride can in fact hop, which may raise it by several decades where the (+1/−1) level is in the gap, while a lower form at −1 would lower it. In, Ga and Zn count as bonded to O within 2.65, 2.35 and 2.5 Å, and to H within 2.45, 2.2 and 2.25. A bond to O is broken or made if it passes that by 0.15 Å on both sides. Each quantity is over those cells that have it.", "film's_making": "The film is modelled by 8 cubic, periodic and stoichiometric cells of 174 atoms, with no surface and no hydrogen of their own. A learned potential cooled each from a melt, at 10 K/ps from 1,900 to 700 K, at no pressure. r²SCAN relaxed the cells to zero pressure, though a cube keeps a shear stress of about 1 GPa, and aged them: it put a vacancy (neutral, and +2) or a proton at each O, or a hydride beside each metal atom, relaxed, undid that and relaxed again, and kept any form that was over 0.04 eV lower with no O–O or metal–metal bond. A wider search can still find lower ones. A sputtered or ALD film isn't made so, and its structure may differ.", "known_errors": {"sites": "In six cells of different compositions, r²SCAN's search for the proton went on with more starts at every O and about 70% more hops, which lowered the lowest site in one, by 0.06 eV. An anneal by a learned potential, of 32 ps at up to 900 K, then led to a deeper site in two, by 0.12 and 0.18 eV (9 and 15% of the long-range barrier), or in all six, by up to 0.5, if changes that span the cell count. None of those cells was of lowered density. Some of a site's depth in a hybrid may be a gain of the film's that r²SCAN lacks. The remaining tests were of defects at single sites in such films. Forms in five compositions were relaxed again in cells eight times as large, in r²SCAN at the lower cutoff and with no new search. Some bare vacancies then gave their electrons to the band, and fell by 0.4 to 1.5 eV (30% of r²SCAN's gap or more), so the small cell can hold forms that a film wouldn't. They were all three neutral ones whose filled level lay within 0.3 eV of the conduction edge, three of 13 from there to 0.7, and seven of nine at +1 within 0.6, but none of 13 deeper forms. With electrons kept at the defect, 39 levels moved by 0.05 eV (root mean square; 4% of that gap), and 81 formation energies by 0.06, but 20 others, in which more than five atoms move over 0.5 Å, by 0.18 (15%). At the same structures, 16 r²SCAN levels differed in VASP by 0.04 eV, and 40 formation energies by 0.07 (root mean squares; 3 and 5% of the gap). From each method's conduction edge, 29 levels lay on average 0.57 eV higher in r²SCAN than in the RPA with G₀W₀'s edge, and 0.40 higher in HSE06 (19 and 14% of G₀W₀'s gap). DD-PBE0's and HISS's differed from the RPA's by 2 and 5% of it (root mean squares), though their gaps are 17% wider. Those tests were made before the hydroxyl was searched at −1. With about twice the starts its energy stayed within 0.05 eV at 17 of 24 sites, fell at six, by up to 0.3 eV (about 25% of r²SCAN's gap), and rose at one, by 0.4. A site then also starts from the whole cell's other minima, which lowered about one in eight, by a median of 0.3 eV and up to 1.2. Others may be missed by as much. In cells eight times as large, 20 forms with two electrons trapped beside one H were relaxed again too. Five of the nine whose filled level lay over r²SCAN's conduction edge or within 0.3 eV of it gave them to the band, but none of 11 deeper ones. With their electrons kept, their levels moved by 0.05 eV (root mean square; 3% of r²SCAN's gap). With the hydroxyl, 13 r²SCAN levels differed in VASP by 0.02 eV (2% of the gap), and 11 lay on average 0.57 eV over the RPA's, HSE06's 0.36 over, DD-PBE0's 0.04 under and HISS's 0.06 over (19, 12, 1 and 2% of G₀W₀'s gap). The correction for images puts its whole charge at the H, which by a model of two point charges lowers its level by about 0.02 eV. ", "diffusion": "In six cells of different compositions, r²SCAN's search went on with more starts at every O and about 70% more hops, but within its limits on which minima it pairs. That moved the barrier by at most 0.04 eV (3%), and D at 300 °C by at most 0.4 of a decade. An anneal by a learned potential, of 32 ps at up to 900 K, then led to a deeper site in two, by 0.12 and 0.18 eV (9 and 15% of the barrier, and about a decade in D), or in all six, by up to 0.5, if changes that span the cell count. In 14 cells the lowest site and the two weightiest saddles were converged again in a cell eight times as large, in r²SCAN at the lower cutoff and with no new search. The heights of 27 saddles moved by 0.12 eV (root mean square; 9% of the mean barrier), and by up to 0.3, while 1 didn't converge. None of those cells was of lowered density. Some of a site's depth in a hybrid may be a gain of the film's that r²SCAN lacks. The remaining tests were of single hops in such films. At the full cutoff and with opposite finite differences, 12 hops' r²SCAN prefactors moved by 0.08 of a decade (root mean square; 20%), but the harmonic approximation itself wasn't tested. At the same structures, 31 r²SCAN barriers differed in VASP by 0.05 eV (root mean square; 6%). Against the RPA at the same structures, 36 barriers of defects with H were on average 12% lower in r²SCAN, and 7 to 8% in HSE06 and DD-PBE0, while HISS's scattered by 12%. For 24 of bare vacancies, the root mean square difference was 5% in HSE06 and DD-PBE0, 10% in r²SCAN and 14% in HISS."}, "lab_check": {"sites": "We found no measured thermodynamic level or formation energy of this defect in an amorphous film, so those and their trends with composition are unchecked. r²SCAN and HSE06 make H a shallow donor in crystalline ZnO, In₂O₃ and β-Ga₂O₃, as H or muonium is observed to be, while DD-PBE0 and HISS put its (+1/−1) level 0.3 eV under β-Ga₂O₃'s conduction edge. In dense amorphous InGaZnO₄ each method makes the lowest H⁺ stabler than the lowest H⁻ up to the conduction edge, in all eight cells, and in HSE06 no neutral atom was stable at any of 58 sites, as measured carriers and muons imply. A hydroxyl beside two trapped electrons, which was searched after that check, is stabler than the cell's lowest H⁺ at the edge in one of them in DD-PBE0 and HISS, and in none in r²SCAN or HSE06. With no bar set, H⁻'s filled level there (at the 50 or so sites where it stood out from the valence band) was on average 27% shallower in HSE06 than a measured state that grows with H but may be OH's, and 3 to 6% deeper in HISS and DD-PBE0. Five of hydrogen's harmonic wavenumbers in crystalline ZnO and In₂O₃ were 5.3% from measured ones in r²SCAN (root mean square, with the stretches' anharmonicity taken out), which just misses our bar of 5%. HSE06's gap of amorphous InGaZnO₄ is 21% under measured ones, and DD-PBE0's and HISS's are 8 to 9% over.", "diffusion": "For H⁺ in crystalline In₂O₃, HSE06's diffusivity at 450 °C was 6 times the measured one, within our bar of 30 times, but its activation energy was 44% (0.21 eV) too high, which misses our bar of 25%. In amorphous InGaZnO₄, HSE06's diffusivity (a geometric mean of eight cells) was off from four measured ones by a factor of 12 (from the logarithms' root mean square), within the bar of 30, being about 12 times too low at 100 °C and 19 times too high at 400. Its activation energy was 54% (0.44 eV) over the slope through those four, which misses the bar of 25%, and the other methods' were 46 to 68% over. The search was widened after the first comparison, in which HSE06 had a factor of 14 and 61%. The four are from one study, by way of a later paper's figure, of films rich in H whose ratio we took to be 1:1:1, and don't lie on one line: deuterium's slope up to 200 °C is 0.89 eV, and H's from 300 °C is 1.29. In crystalline ZnO, where we set no bar as measured slopes disagree, HSE06's diffusivity at 300 °C was about 85 times two measured ones, which traps may lower. Models of films' anneals and transistors' drift that were built on like calculations have missed their tests against measurements."}, "density_g/cm³": 5.81, "cells": 8, "the level (+1/−1) between a cell's lowest forms, with H⁻ alone at −1, from the conduction edge, in eV": {"cells": 8, "mean": {"r²SCAN": 0.94, "HSE06": 0.77, "HSE06, relaxed": 0.74}, "standard_deviation": {"r²SCAN": 0.12, "HSE06": 0.15, "HSE06, relaxed": 0.14}, "least": {"r²SCAN": 0.74, "HSE06": 0.46, "HSE06, relaxed": 0.46}, "most": {"r²SCAN": 1.08, "HSE06": 0.89, "HSE06, relaxed": 0.84}}, "the level (+1/−1) between a cell's lowest forms, with the lower of H⁻ and a hydroxyl beside two trapped electrons, from the conduction edge, in eV": {"cells": 8, "mean": {"r²SCAN": 0.7, "HSE06": 0.51, "HSE06, relaxed": 0.46}, "standard_deviation": {"r²SCAN": 0.18, "HSE06": 0.19, "HSE06, relaxed": 0.17}, "least": {"r²SCAN": 0.47, "HSE06": 0.22, "HSE06, relaxed": 0.22}, "most": {"r²SCAN": 0.97, "HSE06": 0.72, "HSE06, relaxed": 0.68}, "note": "In 1 of those cells it rests on a trap that is shallow in r²SCAN, and half or more of such forms ionised in a larger cell."}, "a cell's lowest formation energy at charge +1, with the Fermi level at the conduction edge, in eV": {"cells": 8, "mean": {"r²SCAN": -1.2, "HSE06": -1.03, "HSE06, relaxed": -1.0}, "standard_deviation": {"r²SCAN": 0.21, "HSE06": 0.18, "HSE06, relaxed": 0.19}, "least": {"r²SCAN": -1.61, "HSE06": -1.36, "HSE06, relaxed": -1.33}, "most": {"r²SCAN": -0.9, "HSE06": -0.78, "HSE06, relaxed": -0.69}}, "a cell's lowest formation energy at charge −1 as H⁻, with the Fermi level at the conduction edge, in eV": {"cells": 8, "mean": {"r²SCAN": 0.69, "HSE06": 0.52, "HSE06, relaxed": 0.48}, "standard_deviation": {"r²SCAN": 0.2, "HSE06": 0.3, "HSE06, relaxed": 0.3}, "least": {"r²SCAN": 0.27, "HSE06": -0.11, "HSE06, relaxed": -0.14}, "most": {"r²SCAN": 0.93, "HSE06": 0.92}}, "the long-range barrier at charge +1, in eV": {"cells": 8, "mean": {"r²SCAN": 1.39, "HSE06": 1.4, "HSE06, relaxed": 1.42}, "standard_deviation": {"r²SCAN": 0.17, "HSE06": 0.1, "HSE06, relaxed": 0.11}, "least": {"r²SCAN": 1.16, "HSE06": 1.26, "HSE06, relaxed": 1.27}, "most": {"r²SCAN": 1.65, "HSE06": 1.56, "HSE06, relaxed": 1.56}}, "D's activation energy from 100 to 400 °C, in eV": {"cells": 8, "mean": {"r²SCAN": 1.3, "HSE06": 1.31, "HSE06, relaxed": 1.33}, "standard_deviation": {"r²SCAN": 0.19, "HSE06": 0.15, "HSE06, relaxed": 0.14}, "least": {"r²SCAN": 1.01, "HSE06": 1.07, "HSE06, relaxed": 1.1}, "most": {"r²SCAN": 1.6, "HSE06": 1.54, "HSE06, relaxed": 1.54}}, "the formation energy at charge +1 at the top of the lowest way of hops across a cell, with the Fermi level at the conduction edge, in eV": {"cells": 8, "mean": {"r²SCAN": 0.19, "HSE06": 0.37, "HSE06, relaxed": 0.42}, "standard_deviation": {"r²SCAN": 0.1, "HSE06": 0.11, "HSE06, relaxed": 0.12}, "least": {"r²SCAN": 0.03, "HSE06": 0.15, "HSE06, relaxed": 0.19}, "most": {"r²SCAN": 0.3, "HSE06": 0.48, "HSE06, relaxed": 0.58}}, "log10 of D, in cm²/s, at 100 °C": {"cells": 8, "mean": {"r²SCAN": -19.2, "HSE06": -19.2, "HSE06, relaxed": -19.5}, "standard_deviation": {"r²SCAN": 2.3, "HSE06": 1.8, "HSE06, relaxed": 1.8}}, "log10 of D, in cm²/s, at 200 °C": {"cells": 8, "mean": {"r²SCAN": -15.5, "HSE06": -15.5, "HSE06, relaxed": -15.7}, "standard_deviation": {"r²SCAN": 1.8, "HSE06": 1.4, "HSE06, relaxed": 1.4}}, "log10 of D, in cm²/s, at 300 °C": {"cells": 8, "mean": {"r²SCAN": -13.1, "HSE06": -13.1, "HSE06, relaxed": -13.3}, "standard_deviation": {"r²SCAN": 1.5, "HSE06": 1.2, "HSE06, relaxed": 1.2}}, "log10 of D, in cm²/s, at 400 °C": {"cells": 8, "mean": {"r²SCAN": -11.4, "HSE06": -11.4, "HSE06, relaxed": -11.5}, "standard_deviation": {"r²SCAN": 1.3, "HSE06": 1.0, "HSE06, relaxed": 1.0}}, "log10 of D at the edge, in cm²/s, at 100 °C": {"cells": 8, "mean": {"r²SCAN": -19.2, "HSE06": -19.2, "HSE06, relaxed": -19.5}, "standard_deviation": {"r²SCAN": 2.3, "HSE06": 1.8, "HSE06, relaxed": 1.8}}, "log10 of D at the edge, in cm²/s, at 200 °C": {"cells": 8, "mean": {"r²SCAN": -15.5, "HSE06": -15.5, "HSE06, relaxed": -15.7}, "standard_deviation": {"r²SCAN": 1.8, "HSE06": 1.4, "HSE06, relaxed": 1.4}}, "log10 of D at the edge, in cm²/s, at 300 °C": {"cells": 8, "mean": {"r²SCAN": -13.1, "HSE06": -13.1, "HSE06, relaxed": -13.3}, "standard_deviation": {"r²SCAN": 1.5, "HSE06": 1.2, "HSE06, relaxed": 1.2}}, "log10 of D at the edge, in cm²/s, at 400 °C": {"cells": 8, "mean": {"r²SCAN": -11.4, "HSE06": -11.4, "HSE06, relaxed": -11.5}, "standard_deviation": {"r²SCAN": 1.3, "HSE06": 1.0, "HSE06, relaxed": 1.0}}, "r²SCAN's_energy_at_charge_+1,_over_its_cell's_mean,_by_the_metals_about_the_O_eV": {"In3": "-0.32, with a standard deviation of 0.30 over 17 sites", "In2Zn": "-0.31, with a standard deviation of 0.34 over 14 sites", "GaZn2": "-0.31, with a standard deviation of 0.18 over 10 sites", "InGaZn": "-0.25, with a standard deviation of 0.33 over 72 sites", "In2Zn2": "-0.18, with a standard deviation of 0.30 over 10 sites", "In2Ga": "-0.11, with a standard deviation of 0.32 over 101 sites", "Ga2Zn": "-0.08, with a standard deviation of 0.33 over 57 sites", "InGa2": "0.01, with a standard deviation of 0.34 over 170 sites", "InGaZn2": "0.07, with a standard deviation of 0.35 over 26 sites", "In2GaZn": "0.11, with a standard deviation of 0.45 over 56 sites", "Ga3": "0.11, with a standard deviation of 0.45 over 60 sites", "Ga2Zn2": "0.11, with a standard deviation of 0.45 over 10 sites", "In3Zn": "0.13, with a standard deviation of 0.32 over 23 sites", "InGa2Zn": "0.17, with a standard deviation of 0.45 over 47 sites", "In4": "0.17, with a standard deviation of 0.19 over 11 sites", "In2Ga2": "0.21, with a standard deviation of 0.48 over 42 sites", "In3Ga": "0.27, with a standard deviation of 0.43 over 31 sites", "InGa3": "0.30, with a standard deviation of 0.35 over 15 sites"}}